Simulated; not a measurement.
{"formula": "K2Ac2PaTe6", "space_group": "C2/m", "property": "magnetic ground state among collinear orders", "method": {"name": "r²SCAN+rVV10", "program": "dft", "known_error": "On compounds of Ce, Yb and the actinides in our tests, it told rightly whether a magnet has a net moment or is an antiferromagnet in 29 of 41, and gave moments to 30 of 43 that have no magnetic order."}, "notes": ["The moments are spins alone, and a site's is that within a sphere whose radius is about 0.4 of its atom's shortest bond.", "The values with spin–orbit coupling rest on a further run, with no atom moved and the spins started along c. All the others leave it out.", "Few compounds of Pa have been made, so a missing competing phase is likelier than usual.", "A partly filled 5f shell has several states in r²SCAN, and a calculation can end in one that is up to 0.1 eV per atom above the lowest, with another gap and another ranking of the magnetic orders.", "The moments on protactinium are the spins alone, without the orbital moment, which opposes the spin and is usually as large or larger. The real moments on protactinium, and their order, may be quite different, or they may vanish.", "With moments on an open 5f shell, the gap in r²SCAN+rVV10 was typically one to two thirds of HSE06's in our tests, both without spin–orbit coupling, which may narrow them.", "With spin–orbit coupling a gap in r²SCAN+rVV10 is usually too narrow, so it needn't be nearer the real one than the gap without."], "caution": "Some of these results are doubtful; see the notes after them.", "values": {"magnetic_order": "ferromagnetic", "kind_of_order_is_decided_in_this_method": false, "net_moment_μB_per_formula_unit": 1.0, "magnetisation_T": 0.025, "site_moments_μB": {"Pa": 1.06}, "with_spin_orbit": {"sizes_of_spin_moments_μB": {"Pa": 0.97}, "net_spin_moment_μB_per_formula_unit": 0.94}, "without_it_on_the_same_k_points": {"sizes_of_spin_moments_μB": {"Pa": 1.06}, "net_spin_moment_μB_per_formula_unit": 1.0}, "list_of_orders": [{"order": "spins opposed in none of the Pa–Pa pairs at 8.11 Å and all at 8.57 Å", "energy_meV_per_magnetic_atom": -0.1}, {"order": "parallel spins", "energy_meV_per_magnetic_atom": 0}, {"order": "spins opposed in half of the Pa–Pa pairs at 8.11 Å and none at 8.57 Å", "energy_meV_per_magnetic_atom": 0.4}, {"order": "spins opposed in all of the Pa–Pa pairs at 8.11 Å and none at 8.57 Å", "energy_meV_per_magnetic_atom": 0.4}]}, "structure": {"cell": {"a": 8.196, "b": 14.007, "c": 8.565, "beta": 108.97}, "sites": [["K", "4g", 0, 0.1727, 0], ["Ac", "4h", 0, 0.3338, 0.5], ["Pa", "2c", 0, 0, 0.5], ["Te", "4i", 0.236, 0, 0.2796], ["Te", "8j", 0.2337, 0.1564, 0.7218]], "relaxed_in": "r²SCAN+rVV10", "starting_structure": "a calculated one from the Alexandria database"}, "ground_state": {"method": "r²SCAN+rVV10", "program": "dft", "energy_above_hull_meV_per_atom": 41}, "notes_on_the_results": {"notes": ["By their coarse meshes of k-points, the list's energies can be several meV off.", "The magnetic order is undecided, since the lowest states are too close to rank with confidence. One of them has opposed spins and no net moment, and the values are for another. The spins lie 8.1 Å or more apart and hardly couple, so they would be paramagnetic at all but the lowest temperatures.", "No state is clearly lower than this one, of those found from seven collinear starts. The list's distances and energies, per Pa, are from rougher runs with fewer k-points, on the structure relaxed from parallel spins. With the full k-points, and relaxed only where that promised a gain, the best other state lies 0.1 meV per Pa lower. That is so slight that parallel spins are shown by convention. The list leaves out further states, from +0.5 up."]}}